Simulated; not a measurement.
{"title": "The binding of Cu–C pairs in Rh", "host": {"structure": "face-centred cubic", "space_group": "Fm-3m (225)", "sites_in_the_supercell": 108, "its_shortest_side_Å": 11.4}, "method": "Plane-wave PAW DFT in VASP 6.6.1, at 0 K and with no zero-point energy, in one periodic supercell of the ideal crystal. The learned potential PET-MAD proposed starts, and r²SCAN relaxed them. PBEsol and RPBE are single points on those structures, scaled to each one's own volume, and might themselves prefer others. All three share r²SCAN's corrections for a denser k-mesh and for elastic images. Relaxations were at a fixed lattice, at 420 eV on a 2×2×2 shifted mesh. The pairs' began shaken, and any symmetry that they nearly ended with was then made exact. The guests' values are from final single points at 500 eV, on a 4×4×4 shifted mesh, with Gaussian smearing of 0.2 eV extrapolated to none. The denser mesh is 6×6×6 shifted, with r²SCAN's density held, so VASP warns of its stress and forces, which aren't used. The potential relaxed 33 placings of the pair, and r²SCAN 3 of those: the nearest few, and the potential's lowest. So a lower form, or a bound one further apart, can have been missed. Sites are compared without the correction for images, with a replaced atom going to the bulk. No run with a guest had spin.", "definitions": "A binding energy is the total energy of the two lone guests' cells, less that of the pair's cell and the perfect one, so it's positive where they attract. It's corrected for each cell's elastic energy with its periodic images, by point dipoles in an anisotropic continuum, from r²SCAN's stresses and stiffness in all three methods. Each guest is on the site that r²SCAN found lowest for it alone, of those listed as tried, and may shift in a pair. Only the lowest place of each sort is given, and another, such as a second kind of void, can lie within 0.03 eV. The host lacks only the atoms that the guests replace. No further vacancy, antisite or third guest takes part, and nothing precipitates, though any of those may lie far lower. Spins are collinear, with no spin–orbit coupling. A relaxation volume is that by which the free crystal would swell, and a moment is that in the atom's own sphere. A guest's neighbours are the host's atoms up to 0.35 Å beyond its nearest. A lone guest's offset of under 0.1 Å from its site may only be left from a shaken start.", "lab_check": "Pairs of a substitutional and an interstitial guest missed our mark against measurements. For O with Ti, V and Ta in Nb, r²SCAN binds too weakly by 0.19, 0.14 and 0.24 eV (27, 25 and 80%), so its mean error is 37% of their mean binding, where the mark was 30%. The signs and the order are right. Those measurements (Lauf and Altstetter, Acta Metall. 27, 1979) rest on a model of trapping in alloys of a few per cent. No other host, and no interstitial but O, was checked.", "known_errors": "The cell's size is probably the largest error. Going from 108 to 256 atoms moved r²SCAN's binding energy of the closest pair by 0.004 eV (2%) for Al–Al in Cu and 0.005 (10%) for Cu–Cu in Al, but by 0.08 (48%) for Ti–O in Al, whose greatest fell by 0.06 (60%). So one of under about 0.1 eV may be the cell's, even where the methods agree. Relaxing at the coarser settings can leave 0.02 eV, which is 20% of a weak binding of 0.1 eV. In five cases, denser meshes moved r²SCAN's by up to 0.024 eV (at most 14% of a case's largest), and the other two methods', with the shared correction, by up to 0.04 (at most 42%). In two, a higher cutoff with harder datasets moved them by up to 0.008 eV (5%). Those tests moved a lone guest's relaxation volume by up to 1.3 Å³ (20%). A harder search with the same potential, from another seed, found no lower pair in 6 of 6 cases. All these tests were in Al or Cu, but for one of the self-consistent mesh in Mo. Halving the smearing moves a binding energy by 0.005 eV on average (5% of a weak one), and by up to 0.025. No second code has repeated these values.", "host's_volume_per_atom_Å³": {"r²SCAN": 13.77, "PBEsol": 13.5, "RPBE": 14.31}, "lone_guests_in_r²SCAN": {"Cu": {"site": "in place of Rh", "neighbours_Å": "12 Rh at 2.68", "off_its_site_Å": 0.0, "Bader_charge": 0.23, "relaxation_volume_Å³": -1.6, "principal_elastic_dipoles_eV": [-2.8, -2.8, -2.8]}, "C": {"site": "between the sites", "other_sites_tried_eV_above_it": {"off-centre in a vacancy of Rh": 1.31}, "neighbours_Å": "6 Rh at 2.00", "Bader_charge": -0.56, "relaxation_volume_Å³": 8.2, "principal_elastic_dipoles_eV": [14.5, 14.5, 14.5]}}, "pairs": [{"distance_Å": 2.01, "binding_energy_eV": {"r²SCAN": 0.062, "PBEsol": 0.047, "RPBE": 0.015}, "of_which_the_corrections_eV": {"for_images": -0.008, "to_the_densest_mesh": 0.008}, "r²SCAN": {"shared_neighbours": 4, "change_in_relaxation_volume_Å³": -0.4, "host's_largest_move_Å": 0.1, "Cu": {"neighbours_Å": "4 Rh at 2.64, 4 Rh at 2.72, 4 Rh at 2.80", "off_its_site_Å": 0.08, "Bader_charge": 0.33}, "C": {"neighbours_Å": "1 Rh at 1.98, 4 Rh at 1.99", "Bader_charge": -0.59}}}, {"distance_Å": 3.32, "binding_energy_eV": {"r²SCAN": 0.15, "PBEsol": 0.15, "RPBE": 0.141}, "of_which_the_corrections_eV": {"for_images": -0.008, "to_the_densest_mesh": 0.007}, "r²SCAN": {"shared_neighbours": 3, "change_in_relaxation_volume_Å³": -0.1, "host's_largest_move_Å": 0.1, "Cu": {"neighbours_Å": "3 Rh at 2.66, 9 Rh at 2.70", "off_its_site_Å": 0.04, "Bader_charge": 0.23}, "C": {"neighbours_Å": "3 Rh at 2.00, 3 Rh at 2.01", "Bader_charge": -0.56}}}, {"distance_Å": 4.27, "binding_energy_eV": {"r²SCAN": 0.037, "PBEsol": 0.03, "RPBE": 0.025}, "of_which_the_corrections_eV": {"for_images": -0.008, "to_the_densest_mesh": 0.005}, "r²SCAN": {"shared_neighbours": 1, "change_in_relaxation_volume_Å³": -0.1, "host's_largest_move_Å": 0.12, "Cu": {"neighbours_Å": "1 Rh at 2.62, 1 Rh at 2.66, 2 Rh at 2.67, 4 Rh at 2.68, 2 Rh at 2.70, 2 Rh at 2.71", "off_its_site_Å": 0.03, "Bader_charge": 0.23}, "C": {"neighbours_Å": "4 Rh at 2.00, 2 Rh at 2.01", "Bader_charge": -0.55}}}], "greatest_binding_energy_of_these_eV": {"r²SCAN": 0.15, "PBEsol": 0.15, "RPBE": 0.141}, "the_methods'_agreement": {"the_closest_form": "attracts in r²SCAN and PBEsol; is within 0.02 eV of no binding in RPBE", "each_method's_lowest_form": "attracts in r²SCAN, PBEsol and RPBE", "methods_that_prefer_another_form_than_r²SCAN's_by_over_0.02_eV": "none"}, "pairing_constant": {"about": "The number of pairs over the product of the lone guests' numbers, all three counted per host atom, in a dilute solution at equilibrium. It's summed over the listed forms that bind, each by its number of orientations, and has no vibrational or magnetic entropy, so it's good only to an order of magnitude at best. It's less sure where a lone guest rattles on its site, as F does in Cu, whose 24 orientations could as well count as one. The guests may not move fast enough to reach it.", "log10_at_100_°C": {"r²SCAN": 3.0, "PBEsol": 3.0, "RPBE": 2.8}, "log10_at_400_°C": {"r²SCAN": 2.2, "PBEsol": 2.2, "RPBE": 2.1}}, "atoms_near_r²SCAN's_lowest_pair_Å": "Cu 0.00 0.00 0.00; C -1.92 -1.92 1.92; Rh -1.91 0.08 1.91; Rh -1.91 -1.91 -0.08; Rh 0.08 -1.91 1.91; Rh -1.92 -3.92 1.92; Rh -3.92 -1.92 1.92; Rh -1.92 -1.92 3.92; Rh 1.88 1.88 0.02; Rh -0.02 1.88 -1.88; Rh 1.88 -0.02 -1.88; Rh -1.92 1.89 0.01; Rh -0.01 1.89 1.92; Rh 1.89 -0.01 1.92; Rh -1.92 -0.01 -1.89; Rh 1.89 -1.92 0.01; Rh -0.01 -1.92 -1.89; Rh -3.85 0.01 -0.01; Rh 0.01 0.01 3.85; Rh 0.01 -3.85 -0.01; Rh -3.86 0.01 3.86; Rh -3.86 -3.86 -0.01; Rh 0.01 -3.86 3.86; Rh -3.85 -3.85 3.85", "run_times": ["a reference's energy against its size, by r²SCAN in VASP (1 atoms): 79 s on 32 vCPUs (AMD EPYC).", "a reference's energy against its size, by PBEsol in VASP (1 atoms): 105 s on 32 vCPUs (AMD EPYC).", "a reference's energy against its size, by RPBE in VASP (1 atoms): 43 s on 32 vCPUs (AMD EPYC).", "a relaxation by r²SCAN at the quick settings, in VASP, 9 runs (108 to 109 atoms): 1,508 to 4,945 s each on 32 vCPUs (AMD EPYC, Intel Xeon).", "the strained host, for its stiffness, by r²SCAN in VASP, 6 runs (1 atoms): 308 to 544 s each on 32 vCPUs (AMD EPYC, Intel Xeon).", "tests of the perfect cell for a distortion and a moment, by r²SCAN in VASP (108 atoms): 8,045 s on 32 vCPUs (AMD EPYC).", "a single point by r²SCAN at the final settings, and on a denser mesh with its density held, in VASP, 7 runs (108 to 109 atoms): 3,075 to 20,471 s each on 32 vCPUs (AMD EPYC).", "a search with the learned potential PET-MAD, 6 runs: 38 to 135 s each on 8 vCPUs (AMD EPYC, Intel Xeon).", "a single point by PBEsol at the final settings, in VASP, 6 runs (108 to 109 atoms): 488 to 3,514 s each on 32 vCPUs (AMD EPYC, Intel Xeon).", "a single point by RPBE at the final settings, in VASP, 6 runs (108 to 109 atoms): 757 to 6,235 s each on 32 vCPUs (AMD EPYC, Intel Xeon)."]}